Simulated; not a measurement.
{"formula": "MnRu3", "space_group": "P6_3/mmc", "property": "Mössbauer parameters", "of": {"nucleus": "99Ru"}, "method": {"name": "r²SCAN", "program": "dft", "known_error": "In our tests its isomer shifts missed 11 measured ones by 0.06 mm/s on average, of a range of 1.9."}, "notes": ["The parameters are for atoms at rest. Velocities are for the γ ray of 89.4 keV. The coupling is eQVzz, for the excited level's tabulated quadrupole moment Q of +231 mb (Stone, IAEA, INDC(NDS)-0833, 2021).", "The hyperfine field rests on the calculated magnetic order, leaves out its orbital and dipolar parts, which can be as large, and isn't given as a value. In our tests on two oxides, with parallel spins, it was 0.9 and 2.9 times the measured one.", "The isomer shift is against Ru metal, from the density at the nucleus by a straight line that is fitted to the measured shifts of 11 sites. Four of those are complex ions, which we calculated in salts of our own choice. We haven't compared this nucleus's calculated couplings with measured ones.", "The gradients are those of the magnetic state, whose order, uneven filling of the orbitals or slight distortion can give a site a gradient or an asymmetry that the structure's symmetry forbids.", "The remaining notes are on the crystal's structure and ground state.", "r²SCAN can give a metal moments that are too large, or that the real one lacks, and can choose the wrong order."], "caution": "The crystal's structure or ground state is in some doubt; see the notes after the results.", "structure": {"cell": {"a": 5.383, "c": 4.296}, "sites": [["Mn", "2c", "1/3", "2/3", 0.25], ["Ru", "6h", 0.8325, 0.665, 0.25]], "relaxed_in": "r²SCAN", "starting_structure": "a calculated one from the Materials Project"}, "values": {"sites": {"Ru": {"isomer_shift_mm_per_s": 0.02, "quadrupole_coupling_mm_per_s": -0.09, "Vzz_1e21_V_per_m2": -1.13, "asymmetry": 0.77, "Vzz_axis": "at right angles to c", "contact_hyperfine_field_T": null}}}, "ground_state": {"method": "r²SCAN", "program": "dft", "energy_above_hull_meV_per_atom": 35, "magnetic_order": "ferrimagnetic"}, "notes_on_the_results": {"notes": ["At Ru the calculation gives a contact hyperfine field of −0.4 T, counted as positive along the crystal's net spin moment.", "By Löwdin's projections, Ru's d orbitals hold 7.27 electrons, and dxy + dx²−y² − (dxz + dyz)/2 − dz² is +0.01, with z along the axis of Vzz. These counts move charge from anions to cations, so they compare only between sites with like neighbours, and to about 0.03 electron. A positive imbalance makes Vzz more positive, but uneven p orbitals, which aren't counted, often outweigh it.", "The remaining notes are on the crystal's structure and ground state.", "The ground state leaves out spin–orbit coupling, which is strong on Ru, and can change or remove the moments, and with them the order and any gap."]}, "run_times": {"this_property": ["r²SCAN single point with electric field gradients, 2 runs (8 atoms, spin-polarised): 36 s (2,160 k-points) and 59 s (4,275 k-points) on 16 vCPUs (AMD EPYC).", "r²SCAN single point (8 atoms, 972 k-points, spin-polarised): 83 s on 4 vCPUs (AMD EPYC).", "Together these used 31 vCPU-minutes."]}}